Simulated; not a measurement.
{"material": "amorphous SiO₂/largely crystalline HfO₂ with an oxide layer of 75% Zr and 25% Ge", "family": "dipole layers between amorphous silica and largely crystalline hafnia", "design": {"dopant": "Zr", "codopant": "Ge", "share": 25}, "added_cations_1e14_per_cm2": {"Ge": 1.81, "Zr": 5.44}, "method": "Learned potentials made this structure. NEP89 quenched the two films, and PET-MAD relaxed them, and then, with every mass set to 25 u, melted the middle of the stack at 5000 K, held it at 3200 K for 4.5 ps, cooled it to 1400 K in 9 ps and then to 100 K, and relaxed it. r²SCAN at 500 eV (PAW, Γ point, dipole correction) then relaxed it for up to 12 steps, towards 0.12 eV/Å. Atoms tagged 0 stayed where the potentials put them, and those tagged 2 moved as one body. The undoped stacks' and crystalline oxides' values were calculated beforehand in the DFT code, with the same PAW files. A threshold shift is the vacuum step of a blank, which is the same stack with a layer of HfO₂, less this stack's.", "check_against_measurements": "This method missed its check: for six elements, differences between mean shifts were 0.32 V off, where 0.25 was allowed and predicting no change gives 0.44. That supports a large change's direction, and not its size. The other quantities are unchecked. No measured shift was compared for Ge. No measured shift was compared for Zr.", "limits": "There is no silicon channel, gate metal or fixed charge, and the layer was put at the interface by hand. The potentials have no explicit long-range electrostatics. PET-MAD's energies favour large dipoles more than r²SCAN's do, so it probably exaggerates differences between layers. The slab's free faces can set its gap. The melt's height is fixed by an assumed volume for each oxide, which the added thickness mostly repeats.", "note": "This is one small glass. Its step scatters from glass to glass by 0.6 to 1.2 V, depending on the layer, so only the mean of many is a prediction. A state's shares are as the DFT code divides it among the atoms, and another division would give other shares.", "zero_of_the_shifts": "The blank only adds HfO₂ to HfO₂, which should shift nothing, yet its vacuum step lies 0.26 ± 0.05 V from that of the stack with no layer, for an unknown cause. So the zero of these shifts is unsure by about that much, and those from the blank were mostly more negative than the measured ones. This layer's mean shift is negative from the blank and positive from the stack with no layer, so the calculation doesn't show which way it moves a threshold.", "threshold_shift_of_all_cells_V": {"mean": -0.097, "standard_error": 0.07, "cells": 127, "mean_from_the_stack_with_no_layer": 0.168}, "r2SCAN": {"vacuum_step_hafnia_less_silica_eV": -0.414, "slab_gap_eV": 3.74, "highest_filled_state_shares": {"O": 0.96, "Si": 0.0, "Hf": 0.04, "Zr": 0.0, "Ge": 0.0}, "lowest_empty_state_shares": {"O": 0.36, "Si": 0.0, "Hf": 0.14, "Zr": 0.48, "Ge": 0.02}, "threshold_shift_V": -0.975, "largest_force_left_eV_per_angstrom": 0.104, "dopants": {"Ge": {"effective_coordination_number": 3.94, "oxygen_bond_angstrom": 1.763, "share_of_its_oxygens_on_Si": 0.25, "share_of_its_oxygens_on_Hf": 0.12}, "Zr": {"effective_coordination_number": 5.16, "oxygen_bond_angstrom": 2.082, "share_of_its_oxygens_on_Si": 0.07, "share_of_its_oxygens_on_Hf": 0.74}}, "Si_O_Si_bridges": 45, "oxygens_on_one_Si": 6, "O_O_bonds": 0}, "structure_from_the_learned_potentials": {"cell_angstrom": [10.5, 10.5, 29.0], "elements": "O O O Si O O Si Si O O O O O O Si O O Si Si O O O Si O O Si Si Si Si O O O Si Si O O O O O O O O O Si O Si O O O O O O Si Si Si O Si O Si O Si O O Si O Si Si O O O O O O O Hf O O O Hf O O O Hf O O O O Hf Hf Hf O Hf Hf Hf O Hf Hf O Hf O Hf Hf O O O Hf Hf O O O O O Hf O O O Hf O O O Hf Hf O Hf O Hf Hf O O O O O O O O O Hf O O O O O O O Zr O Zr Ge Zr O O O O O O Zr O O Zr O Zr O O Ge O O O O", "tags": "001010111011001110000110000011110101011110001100110011000111111100001100212122211211121222112121112111212212211112122212222121111112221122221212111111111111111111111111", "positions_angstrom": [[1.993, 1.491, 8.8], [4.124, 2.274, 7.403], [3.569, 7.854, 11.772], [9.264, 4.665, 5.879], [10.042, 0.382, 12.198], [5.684, 2.677, 5.372], [4.579, 10.238, 9.434], [3.559, 4.345, 10.994], [8.313, 0.954, 10.178], [8.797, 4.752, 7.434], [6.322, 7.883, 11.936], [0.579, 5.799, 9.716], [2.145, 7.383, 7.864], [10.11, 0.345, 8.556], [6.286, 4.526, 10.624], [1.834, 9.705, 12.177], [3.417, 3.748, 9.528], [0.971, 0.713, 7.793], [4.201, 2.12, 5.798], [4.209, 0.537, 5.435], [8.827, 8.846, 5.889], [3.729, 3.042, 11.985], [8.688, 10.267, 9.152], [0.707, 1.694, 6.51], [6.186, 9.282, 5.868], [2.077, 8.446, 6.631], [9.853, 7.606, 6.199], [4.667, 9.713, 6.256], [4.866, 1.966, 11.401], [4.963, 9.088, 13.797], [0.662, 6.632, 12.507], [6.625, 4.686, 9.042], [0.854, 7.152, 8.828], [8.78, 3.77, 11.301], [7.365, 2.613, 7.503], [7.603, 4.894, 11.504], [4.688, 10.034, 7.845], [3.228, 9.518, 9.865], [7.517, 10.259, 12.29], [1.187, 8.119, 10.145], [5.134, 0.984, 12.595], [10.065, 7.369, 7.825], [2.804, 2.816, 5.225], [7.881, 3.848, 8.42], [4.427, 1.258, 10.01], [8.59, 0.901, 11.775], [1.689, 9.894, 7.235], [1.978, 3.761, 7.502], [10.227, 4.337, 11.718], [5.889, 9.664, 10.158], [3.549, 8.567, 5.955], [7.71, 10.076, 7.892], [4.87, 7.85, 12.775], [0.753, 5.525, 11.32], [2.926, 2.761, 8.37], [8.186, 3.61, 5.206], [1.425, 3.113, 6.116], [8.364, 8.952, 10.155], [0.89, 0.168, 13.055], [1.638, 1.599, 13.224], [7.035, 9.129, 11.16], [8.477, 2.456, 12.225], [6.065, 2.944, 10.943], [2.425, 8.757, 11.022], [9.304, 6.249, 5.462], [7.235, 2.443, 5.88], [7.643, 9.903, 6.281], [7.726, 0.898, 5.59], [8.801, 3.453, 9.7], [2.267, 5.022, 11.592], [0.268, 4.088, 5.546], [0.856, 7.983, 5.647], [8.301, 4.894, 23.742], [7.502, 6.56, 18.028], [1.757, 3.141, 23.366], [1.036, 4.469, 14.661], [8.299, 1.394, 23.737], [0.285, 10.142, 21.98], [9.672, 8.391, 22.267], [1.897, 1.342, 18.991], [7.426, 10.018, 17.968], [0.283, 3.143, 21.978], [3.197, 1.006, 17.415], [1.967, 4.885, 19.98], [9.94, 6.632, 18.505], [3.008, 10.149, 21.782], [2.133, 9.604, 17.398], [1.757, 10.142, 23.368], [1.758, 6.64, 23.361], [7.008, 6.641, 23.369], [1.575, 3.835, 17.84], [0.8, 3.101, 19.696], [4.424, 8.394, 22.264], [0.719, 10.214, 19.671], [3.052, 8.394, 23.734], [6.076, 10.226, 19.65], [6.075, 6.621, 19.679], [4.683, 8.388, 20.166], [7.004, 3.141, 23.366], [10.215, 1.373, 20.251], [8.697, 4.886, 18.618], [0.913, 6.642, 19.826], [0.609, 1.393, 23.794], [9.911, 8.525, 20.167], [3.052, 4.891, 23.732], [9.671, 1.392, 22.266], [0.154, 3.358, 16.446], [5.86, 8.395, 23.794], [5.533, 3.141, 21.976], [7.115, 8.372, 19.841], [10.11, 9.932, 18.005], [7.083, 3.335, 17.743], [5.895, 3.042, 19.611], [3.01, 6.643, 21.778], [4.698, 6.729, 18.217], [5.536, 6.643, 21.979], [4.419, 1.391, 22.266], [0.61, 4.894, 23.792], [9.709, 3.019, 18.343], [8.259, 10.142, 21.783], [7.007, 10.142, 23.366], [9.669, 4.892, 22.267], [8.302, 8.392, 23.74], [5.284, 0.424, 14.49], [0.611, 8.389, 23.792], [3.438, 8.361, 18.559], [8.68, 8.389, 18.503], [4.143, 5.011, 16.152], [2.194, 6.709, 18.156], [4.554, 10.159, 18.253], [9.233, 4.861, 16.574], [8.258, 6.642, 21.784], [0.286, 6.641, 21.972], [5.859, 4.892, 23.791], [4.837, 1.403, 20.209], [9.997, 4.799, 20.182], [4.422, 4.892, 22.262], [5.858, 1.391, 23.792], [3.005, 3.137, 21.779], [3.05, 1.393, 23.742], [4.615, 4.796, 19.963], [8.255, 3.145, 21.782], [1.922, 8.511, 19.888], [5.538, 10.143, 21.973], [8.105, 1.395, 17.49], [6.589, 1.406, 15.895], [0.524, 8.999, 16.151], [0.414, 6.141, 14.198], [8.092, 6.486, 15.85], [4.45, 2.857, 17.867], [6.589, 4.884, 15.268], [6.249, 7.408, 15.703], [7.093, 4.81, 19.881], [1.962, 2.21, 15.951], [9.519, 1.781, 16.127], [3.281, 5.005, 18.34], [4.509, 2.598, 14.654], [9.186, 6.246, 14.238], [2.559, 2.951, 14.236], [4.642, 6.44, 13.617], [5.686, 3.292, 16.174], [1.126, 7.292, 15.302], [9.124, 8.181, 16.394], [5.22, 6.104, 15.232], [0.561, 10.054, 14.521], [4.896, 5.271, 11.003], [3.795, 0.308, 15.661], [7.212, 1.477, 19.457]]}, "structure_after_r2SCAN": {"cell_angstrom": [10.5, 10.5, 29.0], "elements": "O O O Si O O Si Si O O O O O O Si O O Si Si O O O Si O O Si Si Si Si O O O Si Si O O O O O O O O O Si O Si O O O O O O Si Si Si O Si O Si O Si O O Si O Si Si O O O O O O O Hf O O O Hf O O O Hf O O O O Hf Hf Hf O Hf Hf Hf O Hf Hf O Hf O Hf Hf O O O Hf Hf O O O O O Hf O O O Hf O O O Hf Hf O Hf O Hf Hf O O O O O O O O O Hf O O O O O O O Zr O Zr Ge Zr O O O O O O Zr O O Zr O Zr O O Ge O O O O", "tags": "001010111011001110000110000011110101011110001100110011000111111100001100212122211211121222112121112111212212211112122212222121111112221122221212111111111111111111111111", "positions_angstrom": [[1.993, 1.491, 8.8], [4.124, 2.274, 7.403], [3.554, 7.786, 11.556], [9.264, 4.665, 5.879], [10.058, 0.329, 11.969], [5.684, 2.677, 5.372], [4.573, 10.248, 9.422], [3.595, 4.342, 10.964], [8.226, 0.941, 10.138], [8.797, 4.752, 7.434], [6.318, 7.8, 11.837], [0.665, 5.766, 9.664], [2.145, 7.383, 7.864], [10.11, 0.345, 8.556], [6.325, 4.542, 10.61], [1.86, 9.656, 12.158], [3.441, 3.778, 9.489], [0.971, 0.713, 7.793], [4.201, 2.12, 5.798], [4.209, 0.537, 5.435], [8.827, 8.846, 5.889], [3.781, 3.024, 11.92], [8.686, 10.261, 9.143], [0.707, 1.694, 6.51], [6.186, 9.282, 5.868], [2.077, 8.446, 6.631], [9.853, 7.606, 6.199], [4.667, 9.713, 6.256], [4.923, 1.966, 11.324], [4.869, 9.034, 13.599], [0.637, 6.624, 12.369], [6.66, 4.733, 9.032], [0.854, 7.152, 8.828], [8.8, 3.724, 11.284], [7.365, 2.613, 7.503], [7.643, 4.867, 11.503], [4.688, 10.034, 7.845], [3.175, 9.603, 9.829], [7.542, 10.19, 12.263], [1.131, 8.162, 10.096], [5.216, 0.948, 12.469], [10.065, 7.369, 7.825], [2.804, 2.816, 5.225], [7.881, 3.848, 8.42], [4.464, 1.289, 9.928], [8.571, 0.858, 11.72], [1.689, 9.894, 7.235], [1.978, 3.761, 7.502], [10.266, 4.271, 11.652], [5.856, 9.639, 10.16], [3.549, 8.567, 5.955], [7.71, 10.076, 7.892], [4.821, 7.787, 12.601], [0.781, 5.465, 11.258], [2.926, 2.761, 8.37], [8.186, 3.61, 5.206], [1.425, 3.113, 6.116], [8.36, 8.932, 10.115], [0.868, 0.182, 12.899], [1.586, 1.634, 12.993], [7.03, 9.085, 11.121], [8.503, 2.409, 12.21], [6.114, 2.954, 10.877], [2.401, 8.761, 10.945], [9.304, 6.249, 5.462], [7.235, 2.443, 5.88], [7.643, 9.903, 6.281], [7.726, 0.898, 5.59], [8.805, 3.42, 9.682], [2.285, 4.958, 11.597], [0.268, 4.088, 5.546], [0.856, 7.983, 5.647], [8.125, 4.828, 23.447], [7.322, 6.497, 17.755], [1.581, 3.075, 23.071], [0.913, 4.468, 14.483], [8.123, 1.329, 23.442], [0.11, 10.076, 21.686], [9.496, 8.325, 21.972], [1.719, 1.293, 18.724], [7.235, 9.956, 17.712], [0.108, 3.077, 21.684], [3.036, 0.964, 17.17], [1.8, 4.827, 19.717], [9.755, 6.576, 18.22], [2.832, 10.083, 21.488], [1.929, 9.578, 17.171], [1.582, 10.076, 23.073], [1.582, 6.575, 23.067], [6.832, 6.576, 23.075], [1.382, 3.788, 17.582], [0.624, 3.041, 19.427], [4.248, 8.328, 21.969], [0.549, 10.162, 19.404], [2.876, 8.328, 23.439], [5.895, 10.163, 19.37], [5.887, 6.557, 19.39], [4.498, 8.311, 19.869], [6.829, 3.075, 23.072], [10.033, 1.31, 19.958], [8.51, 4.816, 18.343], [0.727, 6.582, 19.536], [0.433, 1.327, 23.499], [9.738, 8.474, 19.87], [2.876, 4.825, 23.437], [9.496, 1.326, 21.972], [-0.02, 3.306, 16.174], [5.685, 8.33, 23.499], [5.358, 3.075, 21.681], [6.93, 8.302, 19.57], [9.88, 9.941, 17.741], [6.956, 3.278, 17.513], [5.734, 2.977, 19.368], [2.834, 6.578, 21.483], [4.513, 6.654, 17.913], [5.36, 6.578, 21.685], [4.243, 1.325, 21.972], [0.435, 4.829, 23.497], [9.538, 2.945, 18.062], [8.084, 10.076, 21.488], [6.831, 10.076, 23.071], [9.494, 4.826, 21.972], [8.126, 8.326, 23.445], [5.169, 0.352, 14.363], [0.435, 8.323, 23.498], [3.251, 8.297, 18.281], [8.484, 8.332, 18.237], [3.964, 4.906, 15.867], [2.011, 6.642, 17.893], [4.37, 10.091, 17.983], [9.063, 4.802, 16.299], [8.082, 6.576, 21.489], [0.11, 6.576, 21.677], [5.684, 4.826, 23.496], [4.653, 1.342, 19.915], [9.824, 4.734, 19.886], [4.247, 4.826, 21.967], [5.682, 1.326, 23.498], [2.829, 3.072, 21.484], [2.875, 1.328, 23.447], [4.445, 4.734, 19.683], [8.08, 3.08, 21.487], [1.745, 8.451, 19.61], [5.362, 10.077, 21.679], [8.009, 1.314, 17.274], [6.454, 1.332, 15.727], [0.33, 9.011, 15.938], [0.301, 6.132, 14.042], [7.944, 6.438, 15.59], [4.294, 2.802, 17.612], [6.438, 4.821, 15.029], [6.097, 7.345, 15.462], [6.921, 4.763, 19.62], [1.832, 2.189, 15.712], [9.345, 1.74, 15.834], [3.093, 4.939, 18.086], [4.39, 2.48, 14.49], [9.073, 6.21, 13.992], [2.482, 2.979, 14.055], [4.52, 6.379, 13.414], [5.572, 3.23, 15.962], [0.984, 7.312, 15.119], [8.94, 8.145, 16.136], [5.069, 6.028, 15.028], [0.451, 10.124, 14.354], [4.927, 5.268, 10.978], [3.61, 0.212, 15.429], [7.038, 1.409, 19.21]]}, "run_times": ["melt and quench of 2 cells with the learned potential PET-MAD, 64 runs (168 atoms): 2,061 to 4,903 s each on 4 vCPUs (AMD EPYC, Intel Xeon).", "r²SCAN relaxation, 128 runs (168 atoms): 101 to 600 s each on 16 vCPUs (AMD EPYC, Intel Xeon).", "HSE06 single point, 4 runs (168 atoms): 434 to 776 s each on 16 vCPUs (AMD EPYC, Intel Xeon)."]}